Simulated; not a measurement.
{"formula": "CuSi2P3", "space_group": "Cc", "property": "point defect", "of": {"defect": "interstitial P"}, "method": {"name": "r²SCAN supercell at one k-point, searched from several starting structures in PBEsol, corrected for its size, and set against HSE06's band edges", "program": "VASP 6.6.1, with our DFT code for the band edges and the permittivity, and pydefect 0.10.1 for the correction", "known_error": "This sort of defect wasn't checked systematically, but donors' levels deeper than 0.1 eV were 0.4 eV from measured ones on average, and anion vacancies' 0.6 eV; formation energies were 0.5 eV off for Schottky and Frenkel pairs, nearly all in halides, and a like calculation of neutral oxygen vacancies was 0.8 eV off."}, "notes": ["Charges from −1 to −3 were calculated, in a supercell of 48 atoms whose images lie 9.8 Å apart. There, at one mean-value k-point, away from Γ, VASP relaxed eight defect structures with PBEsol, and then, with r²SCAN, the best at each charge that the defect held. A relaxation stops, often at its first step in the second functional, once it is predicted to gain under 4 meV more in the first or 8 meV in the second, and that gain is counted. One that runs out of steps may have up to 50 meV left. The size correction (after Kumagai and Oba) uses a static permittivity of 12.4 to 13.1 by axis, from our DFT code's perturbation theory with r²SCAN. That functional gives this crystal a direct gap of only 0.52 eV, so the permittivity is a rough one, from a coarse k-mesh that avoids the points of high symmetry.", "Only its likeliest places were calculated, so a lower one may have been missed. Only the nearest neighbours are listed, so longer bonds may be left out."], "caution": "Some of these results are doubtful; see the notes after them.", "structure": {"cell": {"a": 6.383, "b": 11.104, "c": 6.389, "beta": 109.06}, "sites": [["Cu", "4a", 0, 0.0859, 0], ["Si", "4a", 0.0054, 0.249, 0.497], ["Si", "4a", 0.4834, 0.0824, 0.4958], ["P", "4a", 0.1176, 0.0832, 0.3729], ["P", "4a", 0.1245, 0.2526, 0.8769], ["P", "4a", 0.1267, 0.4183, 0.374]], "relaxed_in": "r²SCAN", "starting_structure": "a calculated one from the Alexandria database"}, "values": {"host_band_gap_eV": 0.98, "stable_charges": null, "transition_levels": [{"charges": "0/-1", "above_valence_band_eV": null, "below_conduction_band_eV": null}], "formation_energy_with_fermi_level_at_valence_band_top_eV": {"0": 4.3, "-1": 4.35}, "formation_energy_with_fermi_level_in_mid_gap_eV": null, "growth_for_these_energies": {"favours_the_defect": "most", "chemical_potentials_from_elements_at_0_K_eV": {"P": -0.02}, "in_equilibrium_with": ["solid SiP₂ from the Materials Project", "solid CuP₁₀ from the Materials Project"]}, "opposite_growth": {"chemical_potentials_from_elements_at_0_K_eV": {"P": -0.52}, "in_equilibrium_with": ["elemental Si", "solid Cu₄Si from our own calculations"], "adds_to_formation_energy_eV": 0.5}}, "ground_state": {"method": "r²SCAN", "program": "our DFT code", "energy_above_hull_meV_per_atom": 0, "magnetic_order": "none"}, "notes_on_the_results": {"notes": ["Aligned by the mean electrostatic potential, HSE06's valence-band top lies 0.39 eV below r²SCAN's, and its conduction-band bottom 0.06 eV above r²SCAN's, whose gap is 0.52 eV with the supercell's settings. Unless it is said below, a deep level stays put while those edges move, so its depth changes by that edge's shift.", "The level (0/−1) is shallow: no supercell had that charge, and a hydrogen-like model with a calculated band mass of 0.55 free-electron masses binds it by roughly 0.046 eV.", "At a charge of −1, it has 2 Si at 2.10 to 2.56 Å, 1 P at 2.11 Å and 1 Cu at 2.65 Å.", "From its element at 0 K, whatever else that would form, it costs 0.02 eV less.", "No run was made at a charge of 0, so a deeper state there isn't ruled out. No run was made at a positive charge, since the search stops where PBEsol shows no level of the defect's own for more holes, so such a state isn't ruled out.", "A separate search, for the crystal's doping limits, found this defect lower, with a formation energy at the valence-band top of 3.33 eV at a charge of +3, 3.31 eV at +2 and 3.23 eV at +1. So which charges are stable isn't settled, nor is any level or energy that this undercuts.", "These numbers aren't settled, and are only for information. The charges that came out stable are 0 and −1. Counted from the valence-band top, the runs put the level (0/−1) at 0.05 eV. In mid-gap the formation energy came out at 3.86 eV.", "The remaining notes are on the crystal's structure and ground state.", "At its size, the gap in r²SCAN is typically 20 to 40% too narrow, by our tests, and can be under half the real one."]}, "run_times": {"this_property": ["Our DFT code, r²SCAN single point (12 atoms, 36 k-points): 8 s on 4 vCPUs (AMD EPYC).", "Our DFT code, HSE06 single point with band energies (12 atoms, 80 k-points, bands at 4 k-points): 1.9 min on 16 vCPUs (AMD EPYC).", "Our DFT code, r²SCAN single point with band energies (12 atoms, 100 k-points, bands at 4 k-points): 13 s on 4 vCPUs (AMD EPYC).", "Our DFT code, r²SCAN DFPT permittivity and Born charges with their ground state (12 atoms, 36 k-points): 66 s on 16 vCPUs (AMD EPYC).", "Our DFT code, r²SCAN DFPT Γ-point phonons with their ground state (12 atoms, 36 k-points): 7.7 min on 16 vCPUs (AMD EPYC).", "pydefect, finite-size charge corrections, 10 runs: 2 to 3 s each on 4 vCPUs (AMD EPYC), summing to 22 s.", "Its runs, timed or not, include those on the perfect crystal, and any on an element, but not those behind its hull of competing phases."]}}